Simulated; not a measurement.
{"formula": "SrY2Ru", "space_group": "P4/mmm", "property": "orbital make-up of the electronic states", "method": {"name": "r²SCAN, with Löwdin's projections of the states", "program": "our DFT code", "known_error": "In our tests on 61 crystals, our DFT code and VASP agreed within 0.05 eV on a centre and 1 point on a share nine times in ten, but another choice of orbitals often changes a share by 10 to 60% of itself, and typically moves a centre by 0.1 eV, or by 0.3 for an early metal's d and 0.7 for a metal's p."}, "notes": ["Our DFT code projects the states on free atoms' orbitals, made orthogonal by Löwdin's method, and our own script averages over energy, so counts and shares are approximate.", "A shell's centre is the mean energy of the middle 80% of its filled states, over all its element's atoms, and its marks are the means around their 10% and 90% points. Its count includes its share of the bonds, so a formally empty shell has one too.", "Energies are from the Fermi level, and states are counted down to −12 eV, or −17 for Y 4d. A shell may have gaps between its marks, so its centre is a mean and needn't be a level. Weight in a distant band can pull a mark far out, and the centre too.", "Densities of states are of both spins, and are converged to about 5%, except beside narrow peaks and in dips. Those at the Fermi level are averaged over about 0.1 eV, so beside a steep edge they take in its tail.", "The rest of the states lies in shells that aren't named, such as most elements' outer s, or in no orbital, as between the atoms. Most metals' empty p shells aren't projected on, so their neighbours' counts and shares take in part of that weight.", "The empty d shell of Sr is projected on for the shares, and not for the counts.", "The d shells of Sr and Y are wide enough to take in part of the neighbours' states, so their weight in the filled states and at the Fermi level can be too high.", "The remaining notes are on the crystal's structure and ground state.", "r²SCAN can give a metal moments that are too large, or that the real one lacks, and can choose the wrong order."], "structure": {"cell": {"a": 3.485, "c": 9.924}, "sites": [["Sr", "1a", 0, 0, 0], ["Y", "2h", 0.5, 0.5, 0.3368], ["Ru", "1b", 0, 0, 0.5]], "relaxed_in": "r²SCAN", "starting_structure": "a calculated one from the Alexandria database"}, "values": {"filled_shells": {"Y 4d": {"electrons_per_atom": 2.0, "centre_eV": -1.61, "lower_mark_eV": -2.8, "upper_mark_eV": -0.4}, "Ru 4d": {"electrons_per_atom": 7.5, "centre_eV": -1.9, "lower_mark_eV": -2.8, "upper_mark_eV": -1.0}}, "states_at_the_fermi_level_per_eV_per_atom": 0.16, "mean_states_per_eV_per_atom_in_ranges_from_the_fermi_level": {"−1.5 to 0 eV": 0.93, "−0.3 to 0 eV": 0.52, "0 to 0.3 eV": 0.12, "0 to 1.5 eV": 1.03}, "shares_at_the_fermi_level_percent": {"Y 4d": 34, "Sr 4d": 26, "Ru 4d": 10, "the rest": 30}, "states_at_the_fermi_level_per_eV_per_atom_of_its_element": {"Sr 4d": 0.16, "Y 4d": 0.11, "Ru 4d": 0.061}}, "ground_state": {"method": "r²SCAN", "program": "our DFT code", "energy_above_hull_meV_per_atom": null, "magnetic_order": "antiferromagnetic"}, "notes_on_the_results": {"notes": ["Within 1.5 eV of the Fermi level the density of states, per eV and atom and averaged over about 0.1 eV, is highest (1.71) at +1.45 eV.", "The remaining notes are on the crystal's structure and ground state.", "The spin density's absolute value adds up to 1.25 μB per formula unit, and the moments within atomic spheres, without their signs, to 0.07. Before it's relaxed, this state lies 8.1 meV per atom below the one without spin. DFT often gives a crystal a spread spin that the real one lacks, so that spin, and any gap that it opens, may not be real.", "The energy above the hull has no value, since the competing phases weren't searched for spins that no one atom holds, which could lower them too."]}, "run_times": {"this_property": ["Our DFT code, r²SCAN single point with density of states, 2 runs (4 atoms, 400 k-points, 2,527-point k-mesh for the density of states, spin-polarised): 2.7 to 2.8 min each on 4 vCPUs (Intel Xeon).", "Our DFT code, r²SCAN single point with density of states, 2 runs (4 atoms, 400 k-points, 2,527-point k-mesh for the density of states, spin-polarised): 76 to 97 s each on 16 vCPUs (Intel Xeon).", "Together these used 68 vCPU-minutes.", "Of these, the runs added for the analysis of the shells (methods run: r²SCAN) used 37 vCPU-minutes.", "Of these, the runs added for the analysis of the Fermi level (methods run: r²SCAN) used 31 vCPU-minutes.", "A calculation may also rest on runs that weren't added for it."]}}